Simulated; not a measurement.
{"formula": "NH4AgCl3", "space_group": "P-4m2", "property": "plasma frequency and Fermi velocity", "method": {"name": "r²SCAN", "program": "The DFT code and BoltzTraP2 26.3.1", "known_error": "In our tests on 28 metals, its plasma frequencies missed the measured ones by 13% in the median and were mostly too high, most of all in the magnets Fe and FeSn, at 1.7 and 2.6 times the measured."}, "notes": ["BoltzTraP2 interpolated the bands from 150 irreducible k-points. The sums over the Fermi surface are at 300 K, without spin–orbit coupling. The plasma frequency is Drude's, unscreened. All electrons are taken to have one mean free path λ, which isn't calculated. Correlations that make electrons heavier are left out."], "caution": "The crystal's structure or ground state is in some doubt; see the notes after the results.", "structure": {"cell": {"a": 5.096, "c": 5.021}, "sites": [["Ag", "1a", 0, 0, 0], ["N", "1c", 0.5, 0.5, 0.5], ["H", "4k", 0.3359, 0.5, 0.3815], ["Cl", "1d", 0, 0, 0.5], ["Cl", "2g", 0, 0.5, 0.0193]], "relaxed_in": "r²SCAN", "starting_structure": "a calculated one from the Alexandria database"}, "values": {"plasma_frequency_eV": 3.3, "rms_fermi_velocity_1e5_m_per_s": 6.68, "resistivity_times_mean_free_path_1e-16_ohm_m2": 30.2, "lowest_plasma_frequency_eV": 3.26, "highest_plasma_frequency_eV": 3.39, "resistivity_times_mean_free_path_along_best_axis_1e-16_ohm_m2": 29.4, "resistivity_times_mean_free_path_along_worst_axis_1e-16_ohm_m2": 30.7}, "ground_state": {"method": "r²SCAN", "program": "dft", "energy_above_hull_meV_per_atom": 0, "magnetic_order": "none"}, "notes_on_the_results": {"notes": ["The plasma frequency is 3.26 eV in the ab plane and 3.39 along c, with a root mean square of 3.30. On their own k-mesh, these sums have 0.14 states per eV and atom at the Fermi level.", "The resistivity times λ is 30.7 × 10⁻¹⁶ Ω m² in the ab plane and 29.4 along c, with a harmonic mean of 30.2.", "The remaining notes are on the crystal's structure and ground state.", "In our runs, under 1% of the halogen-rich crystals that began from a measured structure were metals without moments. So the real crystal may distort, split its valences or take moments, and have a gap, though HSE06 seldom opened one in such a metal's own structure."]}, "run_times": {"this_property": ["r²SCAN single point with band energies, 2 runs (9 atoms, 320 k-points): 18 s (bands at 70 k-points) and 20 s (bands at 150 k-points) on 4 vCPUs (Intel Xeon).", "r²SCAN single point with band energies (9 atoms, 320 k-points, bands at 320 k-points): 12 s on 16 vCPUs (Intel Xeon).", "BoltzTraP2, band interpolation and Boltzmann transport, 2 runs (9 atoms, 2 bands): 5 s (70 irreducible k-points) and 5 s (150 irreducible k-points) on 4 vCPUs (Intel Xeon).", "Together these used 6.4 vCPU-minutes."]}}